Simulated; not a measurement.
{"formula": "Ag3NpCl7", "space_group": "Cm", "property": "relaxed structure and formation energy", "method": {"name": "r²SCAN+rVV10", "program": "dft", "known_error": "On compounds of Pa to Cm in our tests, with or without rVV10, it missed over 50 measured formation enthalpies by 0.07 to 0.08 eV per atom and 147 volumes by 2.2% on average."}, "notes": ["A learned potential took the relaxation's first steps, and DFT finished it. No distortion of lower symmetry was looked for, except any that an order of spins or orbitals brings, so the crystal may be unstable against one.", "The values with spin–orbit coupling rest on a further run, with no atom moved and the spins started along c. All the others leave it out. With Pa to Cm we haven't tested the coupling's effect on the formation energy against measurement, and it can differ much between functionals and between programs.", "The hull is built from a list of measured and predicted phases of these elements, in the same method. Most of those were relaxed by a learned potential and then loosely by DFT, which in a few left the potential's cell as it was.", "In our tests the cohesive energies of 22 transition metals missed by 0.4 eV per atom on average, and a compound carries its elements' errors in proportion.", "In our tests the cohesive energies of Th to Cm missed by up to 1 eV per atom.", "A label such as Ag1 counts that element's sites, in the structure's order.", "The formation energy is relative to fcc Ag, α-Np and Cl₂ molecules.", "Our list of phases has no other structure of this formula, so none was compared.", "A partly filled 5f shell has several states in r²SCAN, and a calculation can end in one that is up to 0.1 eV per atom above the lowest, with another gap and another ranking of the magnetic orders.", "The moments on neptunium are the spins alone, without the orbital moment, which opposes the spin and is usually as large or larger. The real moments on neptunium, and their order, may be quite different, or they may vanish.", "Neptunium has no stable isotope, so this crystal is radioactive.", "r²SCAN+rVV10 can choose the wrong magnetic order, or give one to a crystal that really has none."], "caution": "Some of these results are doubtful; see the notes after them.", "structure": {"cell": {"a": 12.637, "b": 7.395, "c": 9.117, "beta": 135.59}, "sites": [["Ag", "2a", 0, 0, 0], ["Ag", "4b", 0.0474, 0.2959, 0.6432], ["Np", "2a", 0.5517, 0, 0.1485], ["Cl", "2a", 0.4461, 0, 0.7759], ["Cl", "2a", 0.6308, 0, 0.5127], ["Cl", "2a", 1.0082, 0, 0.733], ["Cl", "4b", 0.2404, 0.2438, 0.2689], ["Cl", "4b", 0.356, 0.2542, 1.0178]], "relaxed_in": "r²SCAN+rVV10", "before_relaxation": {"source": "a calculated one from the Alexandria database", "space_group": "Cm", "cell": {"a": 13.294, "b": 7.686, "c": 8.794, "beta": 129.81}, "sites": [["Ag", "2a", 0, 0, 0], ["Ag", "4b", 0.0623, 0.2607, 0.6692], ["Np", "2a", 0.4952, 0, 0.0955], ["Cl", "2a", 0.4499, 0, 0.7588], ["Cl", "2a", 0.5448, 0, 0.4452], ["Cl", "2a", 0.948, 0, 0.6609], ["Cl", "4b", 0.1668, 0.2552, 0.2288], ["Cl", "4b", 0.3189, 0.25, 0.9589]]}}, "values": {"formation_energy_eV_per_atom": -1.306, "energy_above_hull_meV_per_atom": 62, "cohesive_energy_eV_per_atom": 3.45, "band_gap_eV": 1.06, "gap_is_direct": false, "least_direct_gap_eV": 1.08, "density_g_per_cm3": 4.51, "volume_Å3_per_atom": 27.1, "magnetic_order": "ferromagnetic", "kind_of_order_is_decided_in_this_method": false, "net_moment_μB_per_formula_unit": 3.0, "formation_energy_with_spin_orbit_eV_per_atom": -1.301, "band_gap_with_spin_orbit_eV": 1.09, "dimensions_of_bonding": 3, "is_polar": true, "nearest_neighbours_Å": {"Ag–Cl": 2.51, "Np–Cl": 2.6}, "neighbours": {"Ag1": "5 Cl (1 at 2.51, 2 at 2.66 and 2 at 2.80 Å) [distorted AgCl₅ square pyramid]", "Ag2": "5 Cl at 2.51 to 2.82 Å and 1 Ag at 3.02 Å", "Np": "6 Cl (2 at 2.60, 3 at 2.62 and 1 at 2.70 Å) [NpCl₆ octahedron, angles 87 to 94°]", "Cl1 and Cl2": "1 Np at 2.62 to 2.70 Å and 2 Ag at 2.57 to 2.76 Å", "Cl3": "3 Ag at 2.51 Å", "Cl4 and Cl5": "1 Np at 2.60 to 2.62 Å and 2 Ag at 2.66 to 2.82 Å"}, "shortest_distances_of_other_pairs_Å": {"Ag–Np": 3.83}, "lowest_mixture_of_other_formulas": [{"formula": "Ag2NpCl6", "space_group": "Pnnm", "share_of_atoms": 0.818, "formation_energy_eV_per_atom": -1.523, "structure_is_from": "OQMD"}, {"formula": "AgCl", "space_group": "Fm-3m", "share_of_atoms": 0.182, "formation_energy_eV_per_atom": -0.673, "structure_is_from": "the Materials Project"}], "energy_above_that_mixture_meV_per_atom": 62}, "notes_on_the_results": {"notes": ["Spin–orbit coupling's changes are from two runs, with it and without it. The run without it is a repeat with damped mixing, since a first one ended in another state. The run without it has the ground state's energy to within 3 meV per atom, and no repeat with it ended clearly lower, though a few starts can't rule out a lower state.", "Another state ties with parallel spins, which are shown by convention.", "The crystal's relaxation moved far from the starting structure.", "Through its 5 Cl, Ag1 shares edges with 2 Np, and corners with 6 Ag (Ag–Cl–Ag 105 to 134°). Through its 5 Cl, Ag2 shares an edge with 1 Ag, and corners with 4 Ag (Ag–Cl–Ag 105 to 134°) and 4 Np. Through its 6 Cl, Np shares edges with 2 Ag, and corners with 8 Ag.", "The magnetic order is undecided, since the lowest states are too close to rank with confidence.", "The gap depends on the order: in r²SCAN+rVV10 and on the same k-points, another state, with opposed spins and no net moment, has a gap that is 0.07 eV wider.", "The band gap is indirect, from the zone-boundary point k = (0, 0, 0.5) to the zone-boundary point k = (1, 0, −0.5). Both edges of the gap belong to the majority spin. The least direct gap within one spin lies at the zone-boundary point k = (0, 0, 0.5). r²SCAN puts the filled 5f levels of neptunium too high and the empty ones too low, so the real gap may be much wider than r²SCAN's, as it was by 1.5 to 2 eV in our tests of three dioxides. Here k is in the reciprocal axes of the conventional cell."]}, "run_times": {"relaxation_and_ground_state": ["The learned potential PET-OMat, first guess at the structure, which DFT may not use (11 atoms): 11 s on 4 vCPUs (AMD EPYC).", "r²SCAN+rVV10 single point, 5 runs (11 atoms): from 2.3 min (36 k-points, spin-polarised, light settings) to 3.3 min (48 k-points, spin-polarised, light settings) on 4 vCPUs (Intel Xeon), summing to 13 min.", "r²SCAN+rVV10 single point, 14 runs (spin-polarised): from 42 s (11 atoms, 96 k-points, light settings) to 4.5 min (22 atoms, 72 k-points) on 16 vCPUs, summing to 27 min.", "r²SCAN+rVV10 relaxation, 2 runs (11 atoms, spin-polarised): 78 s (32 k-points, 2 steps) and 9.9 min (3×3×3 k-mesh, 18 steps) on 16 vCPUs (Intel Xeon).", "r²SCAN+rVV10 single point with band energies, 3 runs (11 atoms, 144 k-points, spin-polarised): from 72 s (bands at 81 k-points) to 3.4 min (bands at 72 k-points) on 16 vCPUs, summing to 7.5 min.", "r²SCAN+rVV10 single point with band energies, 3 runs (11 atoms, 24 k-points, bands at 13 k-points, spin-polarised): 2.1 to 3.9 min each on 4 vCPUs (Intel Xeon), summing to 9.7 min.", "r²SCAN+rVV10+SOC single point with band energies, 2 runs (11 atoms, 24 k-points, bands at 13 k-points): 2.2 to 2.8 min each on 16 vCPUs (Intel Xeon).", "r²SCAN+rVV10+SOC single point with band energies (11 atoms, 24 k-points, bands at 13 k-points): 5.1 min on 4 vCPUs (Intel Xeon).", "Together these used 15 vCPU-hours."]}}